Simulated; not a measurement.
{"formula": "RuIrGe2", "space_group": "Pmc2_1", "property": "optical response and colour of a metal", "method": {"name": "r²SCAN", "program": "dft", "known_error": "In our tests on 21 metals, its reflectance near 633 nm missed the measured one by 4 percentage points in the median, but by 19 to 28 in copper, TiN and AuAl₂, and in an earlier test by 38 in VN."}, "notes": ["The spectrum is that of independent particles, without local fields or spin–orbit coupling. The free electrons' damping isn't calculated, but taken as 0.1 eV. The transitions between bands are smeared by 0.1 eV, and their lifetimes, which would smooth peaks and dips, are left out.", "A reflectance is a flat surface's at normal incidence, and the colour is that of its mirror reflection in daylight. They and ε are means over polarisations. The film is free-standing and has that mean ε, and the sunlight is AM1.5G. The sphere is far smaller than the wavelength, and a value for a range is a mean over photon energy.", "The lowest plasmon is taken as the first energy at which ε₁ rises through zero with an ε₂ under 2, or under 5 if that zero is sharp. The strongest peak of energy loss can lie far higher. Over 8 eV ε₁ often grazes zero, so the plasmon can be many eV wide, and another zero could have counted. Its energy hasn't been tested against measurement."], "values": {"unscreened_plasma_energy_of_free_electrons_eV": 2.88, "least_unscreened_plasma_energy_over_polarisations_eV": 2.45, "polarisation_of_plasmon_and_onset": "along a", "lowest_plasmon_eV": 21.43, "interband_onset_eV": null, "reflectance_percent": {"450 nm": 48, "550 nm": 45, "633 nm": 45, "650 nm": 45}, "permittivity_at_633_nm": {"ε1": 15, "ε2": 15}, "interband_ε2": {"0.5 eV": 7.9, "0.75 eV": 17, "1 eV": 22, "1.25 eV": 18, "1.5 eV": 14, "2 eV": 15, "3 eV": 17, "5 eV": 13}, "colour_CIELAB": {"L*": 73, "a*": 0, "b*": -2, "C*": 2}, "sunlight_absorbed_by_an_opaque_piece_percent": 53, "daylight_through_a_10_nm_film_percent": 25, "width_of_hyperbolic_range_eV": 0.0, "absorption_of_a_small_sphere_in_water_um2_per_um3": {"400 to 700 nm": 9.3, "700 to 1350 nm": 4.3}, "mean_interband_ε2_from_800_to_2500_nm": 17}, "structure": {"cell": {"a": 3.082, "b": 6.565, "c": 5.889}, "sites": [["Ru", "2a", 0, 0.046, 0], ["Ir", "2b", 0.5, 0.4533, 0.0068], ["Ge", "2a", 0, 0.2986, 0.3119], ["Ge", "2b", 0.5, 0.1883, 0.7009]], "relaxed_in": "r²SCAN", "starting_structure": "a calculated one from the Open Quantum Materials Database"}, "ground_state": {"method": "r²SCAN", "program": "dft", "energy_above_hull_meV_per_atom": 25, "magnetic_order": "none"}, "notes_on_the_results": {"notes": ["The free electrons' plasma energy is 2.88 eV (3.6 along a, 2.5 along b and 2.5 along c). The plasmon is given for light polarised along a, where the crystal conducts best. That polarisation's ε₁ first rises through zero at 0.56 eV, but with an ε₂ of 27 that is too damped to count as a plasmon. The lowest zero that is sharp, or has little loss, is the plasmon at 21.43 eV.", "Up to 8 eV, the mean ε₂ of the transitions between bands has local peaks of 22 at 1.0 eV, 18 at 2.7 eV and 14 at 6.4 eV. For light polarised along a, the ε₂ of the transitions between bands is already over 1 at 0.3 eV, the lowest energy that is looked at, so no onset is given. A clear window, in which it stays under 1 just above the plasmon, is looked for only where the plasmon lies under 5 eV.", "At 633 nm, depending on the polarisation, it reflects 44% along a, 50% along b and 41% along c, a contrast of 9 points.", "The absorption of a small sphere of it in water has no strong, clear peak between 0.5 and 5 eV, but rises to 28 μm² per μm³ by 5 eV. The sphere's plasmon needs ε₁ near −3.5 and a small ε₂.", "From 6.41 eV to 6.84 eV, ε₁ is negative for one polarisation and positive for another, and that is the widest of several such stretches. But to count as hyperbolic it has to be larger in size than ε₂ in both, and no such range is 0.05 eV wide. Within that stretch it comes nearest at 6.56 eV, where ε is −0.05 + 14i along a, −2.4 + 15i along b and 1.2 + 12i along c."]}, "run_times": {"this_property": ["r²SCAN single point with independent-particle optics (8 atoms, 500 k-points, 119 bands, k·p interpolation between the k-points): 2.0 min on 4 vCPUs (AMD EPYC)."]}}